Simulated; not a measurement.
{"formula": "MoSe2", "space_group": "P-6m2", "property": "infrared spectrum", "method": {"name": "r²SCAN+rVV10, from the harmonic vibrations at Γ and the Born charges, with the response to a field in r²SCAN", "program": "dft", "known_error": "In our tests of r²SCAN on 200 measured infrared and Raman lines of 41 crystals, half of the frequencies were within 1.6% and nine in ten within 7%, soft ones worst, but no intensity was compared with a measurement."}, "notes": ["By symmetry, the optical modes are 4A1′ + 4E″, seen in Raman spectra alone; 4A2″, seen in infrared spectra alone; and 4E′, seen in both Raman and infrared spectra.", "Only a few kinds of bond are examined in naming a mode's motion, so it may also stretch others.", "The lines are at their harmonic, transverse frequencies. Stability away from Γ wasn't calculated. Intensities are areas, averaged over directions and for a mole of the formula as it's written. A relative one has the largest as 100, and is null where symmetry forbids the line. Brackets give the direction of the field that is absorbed. Only the main shares of the kinetic energy are given."], "caution": "Some of these results are doubtful; see the notes after them.", "structure": {"cell": {"a": 3.304, "c": 20.25}, "sites": [["Mo", "1a", 0, 0, 0], ["Mo", "2h", "1/3", "2/3", 0.3233], ["Se", "2g", 0, 0, 0.2414], ["Se", "2g", 0, 0, 0.4051], ["Se", "2h", "1/3", "2/3", 0.0819]], "relaxed_in": "r²SCAN+rVV10", "starting_structure": "a calculated one from the Alexandria database"}, "values": {"infrared_active_lines": 8, "strongest_line_cm-1": 287, "its_intensity_km_per_mol": 68.9, "total_intensity_km_per_mol": 91.9, "highest_polar_longitudinal_frequency_cm-1": 355, "lines": [{"frequency_cm-1": 4, "symmetry": "E″", "relative_intensity": null, "raman_active": true, "kinetic_energy": "Se 62%, Mo 38%"}, {"frequency_cm-1": 22, "symmetry": "E′ (⊥ c)", "relative_intensity": 0, "raman_active": true, "kinetic_energy": "Se 62%, Mo 38%"}, {"frequency_cm-1": 33, "symmetry": "A1′", "relative_intensity": null, "raman_active": true, "kinetic_energy": "Se 62%, Mo 38%"}, {"frequency_cm-1": 38, "symmetry": "A2″ (∥ c)", "relative_intensity": 0, "raman_active": false, "kinetic_energy": "Se 62%, Mo 38%"}, {"frequency_cm-1": 168, "symmetry": "E″", "relative_intensity": null, "raman_active": true, "kinetic_energy": "Se 100%"}, {"frequency_cm-1": 169, "symmetry": "E′ (⊥ c)", "relative_intensity": 0, "raman_active": true, "kinetic_energy": "Se 100%"}, {"frequency_cm-1": 169, "symmetry": "E″", "relative_intensity": null, "raman_active": true, "kinetic_energy": "Se 100%"}, {"frequency_cm-1": 244, "symmetry": "A1′", "relative_intensity": null, "raman_active": true, "kinetic_energy": "Se 100%"}, {"frequency_cm-1": 245, "symmetry": "A2″ (∥ c)", "relative_intensity": 0, "raman_active": false, "kinetic_energy": "Se 100%"}, {"frequency_cm-1": 247, "symmetry": "A1′", "relative_intensity": null, "raman_active": true, "kinetic_energy": "Se 100%"}, {"frequency_cm-1": 287, "symmetry": "E′ (⊥ c)", "relative_intensity": 24, "raman_active": true, "kinetic_energy": "Mo 62%, Se 38%", "motion": "stretches Mo–Se"}, {"frequency_cm-1": 287, "symmetry": "E″", "relative_intensity": null, "raman_active": true, "kinetic_energy": "Mo 62%, Se 38%", "motion": "stretches Mo–Se"}, {"frequency_cm-1": 287, "symmetry": "E′ (⊥ c)", "relative_intensity": 100, "raman_active": true, "kinetic_energy": "Mo 62%, Se 38%", "motion": "stretches Mo–Se"}, {"frequency_cm-1": 353, "symmetry": "A2″ (∥ c)", "relative_intensity": 9, "raman_active": false, "kinetic_energy": "Mo 62%, Se 38%", "motion": "stretches Mo–Se"}, {"frequency_cm-1": 355, "symmetry": "A1′", "relative_intensity": null, "raman_active": true, "kinetic_energy": "Mo 62%, Se 38%", "motion": "stretches Mo–Se"}, {"frequency_cm-1": 355, "symmetry": "A2″ (∥ c)", "relative_intensity": 0, "raman_active": false, "kinetic_energy": "Mo 62%, Se 38%", "motion": "stretches Mo–Se"}]}, "ground_state": {"method": "r²SCAN+rVV10", "program": "dft", "energy_above_hull_meV_per_atom": 8, "magnetic_order": "none"}, "notes_on_the_results": {"notes": ["The Born charges, as means over directions and each element's atoms, are −1.29 for Mo and 0.64 for Se. A line's dipole needn't follow from the mean Born charges, since their principal values run from −1.62 to −0.62 for Mo and from 0.30 to 0.81 for Se.", "The lowest vibration at Γ, at 4 cm⁻¹, is too near zero to tell whether the crystal would distort.", "In this method a strain lowers the structure's energy, so it is mechanically unstable, and these values are for it undistorted.", "The remaining notes are on the crystal's structure and ground state.", "The crystal lies 8 meV per atom above another structure of this formula, one from the Materials Project in space group R3m.", "At its size, the gap in r²SCAN+rVV10 is typically 20 to 40% too narrow, by our tests, and can be under half the real one."]}, "run_times": {"this_property": ["r²SCAN+rVV10 finite-difference Γ-point phonons with their ground state (9 atoms, 128 k-points): 63 s on 16 vCPUs (AMD EPYC).", "r²SCAN DFPT permittivity and Born charges with their ground state (9 atoms, 128 k-points, further k-points of its own for the field's response): 21 s on 16 vCPUs (AMD EPYC).", "Together these used 22 vCPU-minutes."]}}